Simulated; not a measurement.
{"formula": "Sr2BiOsO6", "space_group": "C2/m", "property": "refractive index and optical absorption", "method": {"name": "r²SCAN by independent particles, moved to HSE06's gap, without excitons, local fields, phonons or spin–orbit coupling", "program": "dft", "known_error": "We have no test on magnets, and in our tests on 54 other crystals with direct gaps over 1.2 eV, it missed the refractive index measured below the gap by 3% on average."}, "notes": ["In a magnet one shift for all transitions is crude, and those within an ion's own shell, which colour many such crystals, are missing. With Bi, spin–orbit coupling could lower the edge by anything from almost nothing to about 1.2 eV, and no value from this spectrum is corrected for that. If p, d or f levels of Bi and Os form a band edge, spin–orbit coupling mixes them, which can brighten a weak or forbidden transition, though not one that parity forbids.", "Spin–orbit coupling, which is left out, may change the gap and this spectrum.", "The onsets share the error of HSE06's gap. In our one test on a magnet of a 4d or 5d metal HSE06's gap was about 2 eV wider than the measured one, and in 44 magnetic insulators of 3d metals it missed by 0.7 eV on average.", "The remaining notes are on the crystal's structure and ground state.", "With spin–orbit coupling a gap in r²SCAN is usually too narrow, so it needn't be nearer the real one than the gap without.", "The magnetic orders were compared without spin–orbit coupling, which is strong on Os, and can change which is lowest.", "r²SCAN can choose the wrong magnetic order, or give one to a crystal that really has none."], "caution": "The crystal's structure or ground state is in some doubt; see the notes after the results.", "structure": {"cell": {"a": 10.041, "b": 5.844, "c": 5.959, "beta": 124.22}, "sites": [["Sr", "4i", 0.2446, 0, 0.7287], ["Bi", "2a", 0, 0, 0], ["Os", "2d", 0, 0.5, 0.5], ["O", "4i", 0.275, 0, 0.1768], ["O", "8j", 0.0569, 0.2646, 0.3312]], "relaxed_in": "r²SCAN", "starting_structure": "a calculated one, made by putting other elements into a structure from the Materials Project or the Crystallography Open Database and relaxing it with the learned potential PET-OMat"}, "values": {"refractive_index_at_long_wavelengths": 2.43, "electronic_permittivity": 5.92, "refractive_index_at_589_nm": 2.78, "refractive_index_at_589_nm_by_polarisation": {"at 13° from c": 2.72, "along b": 2.72, "at 47° from a": 2.89}, "birefringence_at_long_wavelengths": 0.081, "birefringence_at_589_nm": 0.169, "abbe_number": null, "onset_of_direct_absorption_at_1_per_μm_eV": 2.28, "onset_above_band_gap_eV": 0.26, "onset_of_direct_absorption_at_10_per_μm_eV": 2.45, "direct_absorption_at_589_nm_per_μm": 0, "efficiency_of_an_ideal_solar_cell_0.5_μm_thick_by_direct_absorption_percent": 14.5}, "ground_state": {"method": "r²SCAN", "program": "dft", "energy_above_hull_meV_per_atom": 29, "magnetic_order": "antiferromagnetic"}, "notes_on_the_results": {"notes": ["Every transition is moved up by 0.91 eV, which makes the least direct gap 2.28 eV, as in HSE06. The band gap in HSE06 is 2.01 eV, and without phonons nothing is absorbed between the two.", "The transition across r²SCAN's least direct gap is forbidden or nearly so: its Kane energy 2|p|²/m is under 0.01 eV. The first transition at that point whose mean Kane energy is 1 eV or more lies 0.25 eV higher.", "The polarisations' onsets lie close together: their spread, from where one reaches 1 per μm to where all do, is 0.01 eV.", "Up to 9 eV, the mean ε₂, smoothed by 0.1 eV, has peaks of 5.4 at 2.7 eV, 8.2 at 4.9 eV, 5.7 at 6.4 eV and 4.3 at 7.8 eV.", "The mean index rises by 0.4903 from 656 to 486 nm, for an Abbe number of 3.6, which doesn't count, since the crystal absorbs at or near those wavelengths.", "Sunlight (AM1.5G) offers 14.3 mA/cm² above the band gap of 2.01 eV, of which a film 500 nm thick on a mirror, with no reflection at its front, absorbs 9.3 by direct transitions. With only the radiative loss of a perfect absorber with that gap, a film's efficiency would be 14.5%.", "The remaining notes are on the crystal's structure and ground state.", "Without a U, the gap in r²SCAN of a compound with moments on an open d shell can be several times too narrow."]}, "run_times": {"this_property": ["HSE06 single point with band energies (20 atoms, 24 k-points, bands at 6 k-points, spin-polarised): 40 s on 16 vCPUs (Intel Xeon).", "r²SCAN single point with independent-particle optics (20 atoms, 150 k-points, 75-point k-mesh for the optics, 179 bands, k·p interpolation between the k-points, spin-polarised): 41 s on 16 vCPUs (AMD EPYC).", "r²SCAN single point with independent-particle optics (20 atoms, 150 k-points, 1 k-point for the optics, 57 empty bands, spin-polarised): 27 s on 16 vCPUs (AMD EPYC).", "Together these used 29 vCPU-minutes."]}}